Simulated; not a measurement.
{"formula": "InSn3Bi", "space_group": "P2_1/m", "property": "band gap", "method": {"name": "HSE06, without phonons or spin–orbit coupling, but for the values that name the coupling", "program": "dft", "known_error": "In our tests HSE06 closed several narrow gaps, of up to 0.3 eV, and an optical one of 0.75 eV. A zero can also be false where the real crystal has a lower symmetry."}, "caution": "The crystal's structure or ground state is in some doubt; see the notes after the results.", "values": {"band_gap_eV": 0.0, "band_gap_with_spin_orbit_eV": 0.0}, "structure": {"cell": {"a": 6.823, "b": 4.174, "c": 10.125, "beta": 87.34}, "sites": [["In", "2e", 0.0096, 0.25, 0.1313], ["Sn", "2e", 0.1543, 0.25, 0.6644], ["Sn", "2e", 0.5087, 0.25, 0.2542], ["Sn", "2e", 0.6584, 0.25, 0.9456], ["Bi", "2e", 0.7428, 0.25, 0.5616]], "relaxed_in": "r²SCAN+rVV10", "starting_structure": "a calculated one from the Alexandria database"}, "ground_state": {"method": "r²SCAN+rVV10", "program": "dft", "energy_above_hull_meV_per_atom": 130, "band_gap_eV": 0.0, "band_gap_with_spin_orbit_eV": 0.0, "magnetic_order": "none"}, "notes_on_the_results": {"notes": ["When HSE06 is made self-consistent with spin–orbit coupling, there is still no gap.", "The remaining notes are on the crystal's structure and ground state.", "The crystal's relaxation moved far from the starting structure.", "Started from a learned potential's guess instead, DFT relaxes the crystal into another form, with space group P2_1/m and 28.89 Å³ per atom, which is 5 meV per atom lower, and which the energy above the hull doesn't count."]}, "run_times": {"this_property": ["HSE06 single point with band energies (10 atoms, 72 k-points, bands at 11 k-points): 8.7 min on 16 vCPUs (Intel Xeon).", "r²SCAN+SOC single point with band energies (10 atoms, 100 k-points, with a search for the band edges over many further k-points): 2.9 min on 4 vCPUs (Intel Xeon Platinum 8259CL).", "HSE06+SOC single point with band energies (10 atoms, 72 k-points, bands at 3 k-points): 35 min on 32 vCPUs (AMD EPYC).", "r²SCAN single point, 2 runs (10 atoms): 7 s (36 k-points) and 29 s (324 k-points) on 4 vCPUs (Intel Xeon 6975P-C).", "r²SCAN single point with band energies (10 atoms, 160 k-points, bands at 252 k-points): 3 s on one H100 GPU.", "Together these used 21 vCPU-hours and 3 s of an H100."]}}